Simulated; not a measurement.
{"formula": "Y3MgIr8", "space_group": "R3m", "property": "relaxed structure and formation energy", "method": {"name": "r²SCAN", "program": "our DFT code", "known_error": "On alloys and other crystals with few anions or none in our tests, it missed measured formation enthalpies by 0.05 eV per atom and volumes by 1.5% on average. Its competing phases and elements may have used any of our builds. Put on one zero, their energies agreed within 0.13 meV per atom in nine of ten, but about one magnetic run in fifty ended in another state."}, "notes": ["A learned potential took the relaxation's first steps, and DFT finished it. No distortion of lower symmetry was looked for, except any that an order of spins or orbitals brings, so the crystal may be unstable against one.", "The values with spin–orbit coupling rest on a further run, with no atom moved. All the others leave it out. In our tests on six compounds, our DFT code and VASP differed by 0.01 eV per atom on average in the coupling's effect on the formation energy.", "The hull is built from a list of measured and predicted phases of these elements, in the same method. Most of those were relaxed by a learned potential and then loosely by DFT, which in a few left the potential's cell as it was.", "In our tests the cohesive energies of 22 transition metals missed by 0.4 eV per atom on average, and a compound carries its elements' errors in proportion.", "The states at the Fermi level are averaged over about 0.1 eV.", "A label such as Y1 counts that element's sites, in the structure's order.", "The formation energy is relative to hcp Y (ferromagnetic in r²SCAN, unlike the real metal; the moments lower that metal by about 40 meV per Y atom), hcp Mg and fcc Ir.", "Our list of phases has no other structure of this formula, so none was compared."], "values": {"formation_energy_eV_per_atom": -0.731, "energy_above_hull_meV_per_atom": 7, "cohesive_energy_eV_per_atom": 6.65, "band_gap_eV": 0.0, "states_at_fermi_level_per_eV_per_atom": 0.8, "unenhanced_sommerfeld_coefficient_mJ_per_K2_per_mol_of_atoms": 1.89, "density_g_per_cm3": 14.45, "volume_Å3_per_atom": 17.51, "magnetic_order": "none", "formation_energy_with_spin_orbit_eV_per_atom": -0.741, "band_gap_with_spin_orbit_eV": 0.0, "states_at_fermi_level_with_spin_orbit_per_eV_per_atom": 0.81, "dimensions_of_bonding": 3, "is_polar": true, "nearest_neighbours_Å": {"Ir–Ir": 2.63, "Y–Ir": 3.03, "Mg–Ir": 3.05}, "neighbours": {"Y1": "12 Ir (3 at 3.03, 3 at 3.09 and 6 at 3.13 Å), 3 Mg at 3.21 Å and 1 Y at 3.30 Å", "Y2": "12 Ir (9 at 3.11 and 3 at 3.13 Å) and 4 Y (3 at 3.28 and 1 at 3.30 Å)", "Y3": "12 Ir (6 at 3.06, 3 at 3.12 and 3 at 3.21 Å), 1 Mg at 3.19 Å and 3 Y at 3.28 Å", "Mg": "12 Ir (3 at 3.05, 3 at 3.10 and 6 at 3.12 Å) and 4 Y (1 at 3.19 and 3 at 3.21 Å)", "Ir1": "6 Ir (3 at 2.63 and 3 at 2.64 Å), 3 Y at 3.09 Å and 3 Mg at 3.10 Å [icosahedron]", "Ir2": "6 Ir at 2.66 Å and 6 Y (3 at 3.11 and 3 at 3.12 Å) [icosahedron]", "Ir3": "6 Ir (3 at 2.64 and 3 at 2.66 Å), 1 Mg at 3.05 Å and 5 Y (2 at 3.11, 2 at 3.13 and 1 at 3.21 Å) [icosahedron]", "Ir4": "6 Ir at 2.63 to 2.66 Å, 4 Y (1 at 3.03, 2 at 3.06 and 1 at 3.13 Å) and 2 Mg at 3.12 Å [icosahedron]"}, "lowest_mixture_of_other_formulas": [{"formula": "YIr2", "space_group": "Fd-3m", "share_of_atoms": 0.75, "formation_energy_eV_per_atom": -0.872, "structure_is_from": "the Materials Project"}, {"formula": "Mg2Ir3", "space_group": "C2/m", "share_of_atoms": 0.139, "formation_energy_eV_per_atom": -0.377, "structure_is_from": "the Materials Project"}, {"formula": "MgIr3", "space_group": "Imm2", "share_of_atoms": 0.111, "formation_energy_eV_per_atom": -0.28, "structure_is_by_analogy": true}], "energy_above_that_mixture_meV_per_atom": 7}, "structure": {"cell": {"a": 5.295, "c": 25.957}, "sites": [["Y", "3a", 0, 0, 0], ["Y", "3a", 0, 0, 0.1272], ["Y", "3a", 0, 0, 0.5066], ["Mg", "3a", 0, 0, 0.6295], ["Ir", "3a", 0, 0, 0.315], ["Ir", "3a", 0, 0, 0.8152], ["Ir", "9b", 0.1671, 0.8329, 0.398], ["Ir", "9b", 0.1669, 0.8331, 0.8993]], "relaxed_in": "r²SCAN", "before_relaxation": {"source": "a calculated one from the Alexandria database", "space_group": "R3m", "cell": {"a": 5.333, "c": 26.145}, "sites": [["Y", "3a", 0, 0, 0], ["Y", "3a", 0, 0, 0.1272], ["Y", "3a", 0, 0, 0.5063], ["Mg", "3a", 0, 0, 0.6294], ["Ir", "3a", 0, 0, 0.315], ["Ir", "3a", 0, 0, 0.8152], ["Ir", "9b", 0.167, 0.833, 0.3981], ["Ir", "9b", 0.1669, 0.8331, 0.8991]]}}, "notes_on_the_results": {"notes": ["The relaxed crystal is itself among the listed phases, one from Alexandria.", "No lower state came from starting with parallel or opposed spins."]}, "run_times": {"relaxation_and_ground_state": ["The learned potential PET-MAD, first guess at the structure, which DFT may not use (12 atoms): 12 s on 4 vCPUs (Intel Xeon).", "Our DFT code, r²SCAN single point, 11 runs (12 atoms): from 12 s (49 k-points, spin-polarised) to 32 s (500 k-points) on 4 vCPUs (AMD EPYC), summing to 4.6 min.", "Our DFT code, r²SCAN single point, 2 runs (12 atoms, 196 k-points, spin-polarised, light settings): 17 to 35 s each on 16 vCPUs (AMD EPYC).", "Our DFT code, r²SCAN relaxation (12 atoms, 196 k-points, 4 steps): 9 s on 16 vCPUs (AMD EPYC).", "Our DFT code, r²SCAN single point with band energies (12 atoms, 256 k-points, bands at 150 k-points): 11 s on 16 vCPUs (AMD EPYC).", "Our DFT code, r²SCAN single point with density of states (12 atoms, 108 k-points, 864-point k-mesh for the density of states): 16 s on 16 vCPUs (AMD EPYC).", "Our DFT code, r²SCAN+SOC single point with density of states (12 atoms, 108 k-points, 864-point k-mesh for the density of states): 39 s on 16 vCPUs (AMD EPYC).", "Together these used 53 vCPU-minutes."]}}